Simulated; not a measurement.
{"formula": "Sc2NiAl3", "space_group": "P6_3/mmc", "property": "magnetic ground state among collinear orders", "method": {"name": "r²SCAN", "program": "dft", "known_error": "On metals with no moment on V to Ni or in an f shell in our tests, it told rightly whether a magnet has a net moment or is an antiferromagnet in 4 of 7, gave moments to 7 of 18 that have no magnetic order, and made weak magnets' moments several times too large. Its competing phases and elements may have used any of our builds. Put on one zero, their energies agreed within 0.13 meV per atom in nine of ten, but about one magnetic run in fifty ended in another state."}, "notes": ["The moments are spins alone, and a site's is that within a sphere whose radius is about 0.4 of its atom's shortest bond.", "The polarisation is averaged over about 0.1 eV.", "Moments that are too large can reverse the polarisation's sign, as they do in iron.", "In our tests r²SCAN made most magnetic metals' net moments too large, a few by over half. A weak moment can be several times too large, and even a large one may not be real."], "caution": "Some of these results are doubtful; see the notes after them.", "values": {"magnetic_order": "ferromagnetic", "kind_of_order_is_decided_in_this_method": false, "net_moment_μB_per_formula_unit": 0.97, "magnetisation_T": 0.11, "site_moments_μB": {"Sc": 0.26, "Ni": 0.11}, "spin_polarisation_at_fermi_level_percent": 34, "list_of_orders": [{"order": "parallel spins", "energy_meV_per_magnetic_atom": 0}, {"order": "spins opposed in 2/3 of the Sc–Sc pairs at 3.22 Å", "energy_meV_per_magnetic_atom": 0.3}, {"order": "no moments", "energy_meV_per_magnetic_atom": 6.5}]}, "structure": {"cell": {"a": 5.289, "c": 8.227}, "sites": [["Sc", "4f", "1/3", "2/3", 0.0616], ["Ni", "2a", 0, 0, 0], ["Al", "6h", 0.8344, 0.6688, 0.25]], "relaxed_in": "r²SCAN", "starting_structure": "a calculated one from the Alexandria database"}, "ground_state": {"method": "r²SCAN", "program": "dft", "energy_above_hull_meV_per_atom": 13}, "notes_on_the_results": {"notes": ["By their coarse meshes of k-points, the list's energies can be several meV off.", "The magnetic order is undecided, since the lowest states are too close to rank with confidence. One of them has opposed spins and no net moment, and the values are for another. DFT often gives a metal weak moments that the real one lacks, so this one's may not be real.", "No state is clearly lower than this one, of those found from nine collinear starts. The list's distances and energies, per Sc, are from rougher runs with fewer k-points, on the structure relaxed from parallel spins. With the full k-points, and relaxed only where that promised a gain, the best other state lies 0.2 meV per Sc lower. That is so slight that parallel spins are shown by convention."]}}